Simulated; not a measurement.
{"formula": "GeSb2Te4", "space_group": "Pbam", "property": "Seebeck coefficient against doping and temperature", "of": {"carriers": "electrons"}, "method": {"name": "Boltzmann equation at a constant relaxation time, on HSE06's bands with spin–orbit coupling, as our own script fitted them to its levels and r²SCAN's", "program": "The DFT code and BoltzTraP2 26.3.1", "known_error": "In our tests on 16 doped crystals with gaps under 1 eV in r²SCAN, it missed 66 measured coefficients by 20 μV/K in the median, and nine in ten by under 70. Our checks add no k-points between the lines that a note describes, so a value can occasionally be off by several times what they show, above all where many bands cross near an edge, as in a supercell."}, "notes": ["The undoped values hang on the gap, and the coefficient above all on the assumption that electrons and holes have the same relaxation time. At 300 K they hold only for a perfect crystal, since a real one's defects can outnumber so few carriers.", "Each mass is that of one parabolic band with as many electrons and the same conductivity or Seebeck coefficient. Those are of the electrons alone, and count the undoped crystal's own among them.", "The values without an axis are for grains of all orientations side by side.", "While one sign of carrier conducts, the coefficient depends on how the relaxation time changes with energy, and not on its length. The second set of values has scattering in proportion to the density of states, which in doped crystals missed measurements by more, nearly always falling short, and sometimes had the wrong sign.", "Doping only moves the Fermi level in the static crystal's bands, which is crude at 10²¹ per cm³. Phonon drag and polarons are left out, and whether the crystal can be so doped or so heated isn't calculated.", "The remaining notes are on the crystal's structure and ground state.", "Without spin–orbit coupling, a narrow gap in r²SCAN+rVV10 of a compound of Sb, Te, Hg or Tl can be too wide as well as too narrow."], "caution": "Some of these results are doubtful; see the notes after them.", "values": {"net_doping_per_cm3": [1e+18, 1e+19, 1e+20, 1e+21], "seebeck_coefficient_microvolt_per_K": {"300 K": [-432, -242, -92, -40], "600 K": [-151, -318, -170, -69], "900 K": [-59, -151, -220, -93]}, "seebeck_coefficient_with_scattering_by_density_of_states_microvolt_per_K": {"300 K": [-366, -180, -41, 6], "600 K": [-282, -258, -95, 0], "900 K": [-165, -194, -137, -12]}, "seebeck_coefficient_by_axis_microvolt_per_K": {"a": {"300 K": [-433, -242, -90, -20], "600 K": [11, -291, -161, -43], "900 K": [82, -23, -195, -73]}, "b": {"300 K": [-421, -231, -83, -30], "600 K": [-403, -323, -154, -55], "900 K": [-267, -286, -207, -77]}, "c": {"300 K": [-447, -256, -103, -53], "600 K": [-81, -330, -191, -86], "900 K": [-35, -138, -244, -108]}}, "conductivity_over_relaxation_time_1e18_per_ohm_m_s": {"300 K": [0.09, 0.89, 8.2, 56], "600 K": [0.28, 0.85, 7.4, 52], "900 K": [1.6, 1.7, 6.7, 47]}, "conductivity_over_relaxation_time_by_axis_1e18_per_ohm_m_s": {"a": {"300 K": [0.063, 0.63, 5.7, 30], "600 K": [0.25, 0.6, 5.1, 27], "900 K": [1.4, 1.4, 4.4, 24]}, "b": {"300 K": [0.12, 1.2, 9.9, 51], "600 K": [0.26, 1.0, 8.5, 47], "900 K": [1.2, 1.6, 7.2, 42]}, "c": {"300 K": [0.083, 0.85, 8.9, 86], "600 K": [0.34, 0.92, 8.7, 82], "900 K": [2.1, 2.2, 8.5, 74]}}, "undoped_seebeck_coefficient_microvolt_per_K": {"300 K": -85, "600 K": -50, "900 K": -47}, "undoped_seebeck_coefficient_with_scattering_by_density_of_states_microvolt_per_K": {"300 K": -516, "600 K": -247, "900 K": -160}, "undoped_seebeck_coefficient_by_axis_microvolt_per_K": {"a": {"300 K": 196, "600 K": 122, "900 K": 94}, "b": {"300 K": -734, "600 K": -398, "900 K": -264}, "c": {"300 K": 136, "600 K": 32, "900 K": -22}}, "undoped_conductivity_over_relaxation_time_1e18_per_ohm_m_s": {"300 K": 0.0025, "600 K": 0.26, "900 K": 1.5}, "undoped_conductivity_over_relaxation_time_by_axis_1e18_per_ohm_m_s": {"a": {"300 K": 0.0024, "600 K": 0.25, "900 K": 1.4}, "b": {"300 K": 0.0021, "600 K": 0.2, "900 K": 1.2}, "c": {"300 K": 0.003, "600 K": 0.33, "900 K": 2.1}}, "undoped_carriers_of_each_sign_per_cm3": {"300 K": 1.6e+16, "600 K": 1.9e+18, "900 K": 1.3e+19}, "fermi_level_above_the_conduction_band_bottom_eV": {"300 K": [-0.06, 0.01, 0.12, 0.37], "600 K": [-0.14, -0.06, 0.09, 0.35], "900 K": [-0.14, -0.11, 0.04, 0.32]}, "conductivity_mass_in_electron_masses": {"300 K": [0.31, 0.32, 0.35, 0.51], "600 K": [0.35, 0.35, 0.38, 0.54], "900 K": [0.41, 0.41, 0.43, 0.6]}, "seebeck_mass_in_electron_masses": {"300 K": [0.62, 0.63, 0.7, 1.3], "600 K": [0.72, 0.72, 0.79, 1.2], "900 K": [0.84, 0.84, 0.89, 1.1]}, "highest_power_factor_over_relaxation_time_1e10_W_per_m_K2_s": {"300 K": 8.8, "600 K": 26, "900 K": 45}, "doping_at_that_power_factor_per_cm3": {"300 K": 1e+21, "600 K": 7e+20, "900 K": 5e+20}, "seebeck_coefficient_at_that_power_factor_microvolt_per_K": {"300 K": -40, "600 K": -84, "900 K": -128}, "with_a_coefficient_of_at_least_100_microvolt_per_K": {"highest_power_factor_over_relaxation_time_1e10_W_per_m_K2_s": {"300 K": 7.1, "600 K": 25}, "doping_at_that_power_factor_per_cm3": {"300 K": 5e+19, "600 K": 4e+20}, "seebeck_coefficient_at_that_power_factor_microvolt_per_K": {"300 K": -128, "600 K": -101}}, "gap_of_these_bands_eV": 0.38}, "structure": {"cell": {"a": 8.022, "b": 14.026, "c": 4.152}, "sites": [["Ge", "2a", 0, 0, 0], ["Sb", "4h", 0.1686, 0.3593, 0.5], ["Te", "4g", 0.1021, 0.8003, 0], ["Te", "4h", 0.2444, 0.0512, 0.5]], "relaxed_in": "r²SCAN+rVV10", "starting_structure": "a calculated one from the Alexandria database"}, "ground_state": {"method": "r²SCAN+rVV10", "program": "dft", "energy_above_hull_meV_per_atom": 83, "magnetic_order": "none"}, "notes_on_the_results": {"notes": ["The bands are r²SCAN's, corrected by a fit to HSE06's own levels at 35 k-points. Near the edges the fit misses a point that is left out of it by about 7 meV, on average.", "The bands have a gap of 0.38 eV, against a gap of 0.19 eV in r²SCAN with spin–orbit coupling. HSE06 was made self-consistent on a thin k-mesh, which can widen a narrow gap by about 0.05 eV.", "The sums count the calculated bands' states within 1.2 eV of the band edges, with BoltzTraP2's limit on the Fermi function's argument (fd._FD_XMAX) set to 60. For the second set, our script finds the mean squared velocity at each energy in bins of 0.005 meV, on up to eight randomly shifted k-meshes.", "BoltzTraP2 interpolated the bands from 1,244 k-points that symmetry leaves distinct, and misses further points near the edges by about 1 meV. The crystal's lattice planes lie up to 14.0 Å apart, so each k-point near a band edge was put on a line of 16 across the zone, at right angles to those planes. As a check, the sums were repeated with lines of half as many, and with a Fourier series that is smoother from one line to the next, each time with other random shifts. That changes the given tables of Seebeck coefficients and conductivities by 4% or less, with a coefficient's size taken as at least 86 μV/K and at most 500.", "The undoped crystal's own electrons and holes change the coefficient by 10 μV/K or more up to 10¹⁹ per cm³ at 600 K and up to 10¹⁹ at 900 K, and the second set's often at heavier doping and lower temperature too. Those values hang on the gap, and on giving electrons and holes the same relaxation time.", "The highest power factor is sought among the dopings of 10¹⁷ to 10²¹ per cm³ that give the coefficient the carriers' own sign, and leave the Fermi level within 0.5 eV of the gap. At 300 and 600 K its coefficient is under 100 μV/K in size, so the carriers' own conduction of heat would leave a poor thermoelectric.", "The remaining notes are on the crystal's structure and ground state.", "Another structure of this formula, one from Alexandria in space group R-3m, whose strongest bonds, judged by their lengths, form layers, lies 75 meV per atom below the crystal."]}, "run_times": {"this_property": ["r²SCAN single point, 2 runs (14 atoms): 18 s (30 k-points) and 29 s (84 k-points) on 4 vCPUs (AMD EPYC).", "r²SCAN single point with band energies, 2 runs (14 atoms, 60 k-points): 14 s (bands at 30 k-points) and 19 s (bands at 86 k-points) on 16 vCPUs (AMD EPYC).", "r²SCAN+SOC single point with band energies, 12 runs (14 atoms, 48 k-points): from 17 s (bands at 24 k-points) to 1.9 min (bands at 62 k-points) on 16 vCPUs, summing to 10 min.", "Gaussian-process model of a hybrid's correction to the bands, 3 runs: 2 s each on 4 vCPUs (AMD EPYC), summing to 6 s.", "HSE06+SOC single point with band energies, 4 runs (14 atoms, 8 k-points, light settings): from 89 s (bands at 6 k-points) to 4.3 min (bands at 9 k-points) on 32 vCPUs (Intel Xeon), summing to 11 min.", "r²SCAN+SOC single point with band energies, 12 runs (14 atoms, 48 k-points): from 62 s (bands at 72 k-points) to 5.5 min (bands at 71 k-points) on 16 vCPUs (Intel Xeon), summing to 32 min.", "BoltzTraP2, band interpolation and Boltzmann transport, 3 runs (14 atoms, 11 bands): from 18 s (691 irreducible k-points) to 40 s (1,244 irreducible k-points) on 4 vCPUs (AMD EPYC), summing to 89 s.", "Together these used 17 vCPU-hours."]}}